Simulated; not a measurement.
{"formula": "CuCmOTe", "space_group": "P4/nmm", "property": "band gap", "method": {"name": "HSE06, without phonons or spin–orbit coupling, but for the values that name the coupling", "program": "dft", "known_error": "We have no test on such magnets, and in our tests on four magnetic dioxides of actinides HSE06 missed the measured gap by 0.3 eV on average."}, "notes": ["HSE06's band edges were sought on its k-mesh, at points where the ground state's bands lie at or near their edges, and where its own levels pointed to a narrower gap. So a place that symmetry doesn't fix is usually taken from those bands, and is only rough.", "That is with the moments along c, and is only an estimate, since a magnet's band edges may be other states in the two methods.", "Coordinates of k are in the reciprocal axes of the conventional cell.", "The remaining notes are on the crystal's structure and ground state.", "Nearly all the compounds of Cm from which the hull is built are copies of like elements' compounds, so a missing competing phase is likelier than usual.", "r²SCAN can choose the wrong magnetic order, or give one to a crystal that really has none."], "structure": {"origin_choice": 2, "cell": {"a": 4.061, "c": 9.384}, "sites": [["Cu", "2a", 0.75, 0.25, 0], ["Cm", "2c", 0.25, 0.25, 0.3769], ["O", "2b", 0.75, 0.25, 0.5], ["Te", "2c", 0.25, 0.25, 0.8194]], "relaxed_in": "r²SCAN", "starting_structure": "a guess, made by putting other elements into another crystal's structure, with its cell estimated from like compounds, by learned potentials and a fit to DFT's volumes"}, "values": {"band_gap_eV": 2.21, "gap_type": "indirect", "valence_top_at": "Γ", "conduction_bottom_at": "near k = (0.4, 0.4, 0)", "least_direct_gap_eV": 2.32, "least_direct_gap_at": "Γ", "band_gap_with_spin_orbit_eV": 1.99}, "ground_state": {"method": "r²SCAN", "program": "dft", "energy_above_hull_meV_per_atom": 26, "band_gap_eV": 1.53, "band_gap_with_spin_orbit_eV": 1.31, "magnetic_order": "antiferromagnetic"}, "notes_on_the_results": {"notes": ["The gap with spin–orbit coupling is HSE06's, less the 0.22 eV that the coupling takes from the gap in r²SCAN on this structure."]}, "run_times": {"this_property": ["HSE06 single point with band energies (8 atoms, 75 k-points, bands at 6 k-points, spin-polarised): 2.0 min on 16 vCPUs (Intel Xeon)."]}}